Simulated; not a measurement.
{"material": "amorphous Si₅₇H₄₃ at 1.769 g/cm³", "nominal_atomic_percent": {"H": 43.0, "Si": 57.0}, "how_its_cells_were_made": "Learned potentials (NEPs) cooled 6 melts of about 144 atoms (starting temperature 2100 to 2400 K) at 4.7 to 320 K/ps, at the stated density. Of several coolings of each, the amorphous one of lowest energy was annealed by the learned potential PET-MAD. The amorphous ones were 6 from NEP89. VASP, in r²SCAN+rVV10 without spin, then relaxed each glass's atoms at 0 K. Springs hindered gas molecules from forming while it was hot. The density is an input. So fast a quench leaves far more dangling bonds than a real film has, and the composition may really crystallise or unmix.", "cell": "Number 2 of 6. One cell's values scatter about the glass's.", "atoms_in_the_cell": {"H": 62, "Si": 82}, "structure": {"method": "A learned potential's quench, last relaxed in r²SCAN+rVV10 by our DFT code.", "cubic_cell_side_angstrom": 13.046, "positions_angstrom": {"H": [[3.22, 8.82, 2.92], [5.13, 7.19, 11.09], [11.79, 9.98, 4.19], [9.29, 3.81, 11.5], [5.01, 8.16, 3.73], [0.87, 9.91, 7.11], [7.39, 4.93, 10.83], [9.27, 3.87, 6.89], [0.14, 9.89, 2.83], [5.14, 0.12, 0.59], [9.54, 7.15, 12.35], [2.52, 12.7, 2.99], [2.24, 0.4, 0.45], [10.82, 5.98, 2.81], [0.36, 9.26, 0.51], [0.74, 12.07, 6.03], [3.86, 4.4, 1.45], [11.15, 10.81, 1.77], [10.61, 5.26, 0.34], [0.99, 8.54, 11.41], [0.47, 12.57, 3.3], [6.24, 9.74, 11.02], [6.73, 7.76, 10.77], [10.01, 9.43, 0.22], [2.5, 8.85, 8.16], [0.58, 11.58, 1.13], [0.24, 5.19, 2.36], [0.05, 5.12, 5.46], [11.69, 8.85, 11.61], [2.51, 0.83, 7.23], [12.89, 2.74, 0.44], [7.85, 8.65, 12.97], [2.61, 10.66, 5.58], [6.22, 8.69, 1.64], [2.98, 9.39, 12.03], [5.55, 3.5, 3.31], [12.3, 8.66, 6.1], [5.35, 6.5, 2.0], [11.67, 7.4, 0.46], [2.05, 7.73, 6.28], [1.2, 11.52, 11.95], [2.16, 1.17, 4.89], [0.16, 2.8, 3.9], [10.26, 9.36, 9.37], [10.67, 3.06, 0.24], [5.55, 5.33, 13.01], [2.14, 7.14, 12.66], [7.28, 6.58, 0.97], [7.9, 4.11, 1.78], [1.02, 7.15, 8.73], [0.12, 7.26, 3.64], [4.33, 1.73, 2.15], [10.15, 2.96, 2.22], [3.59, 9.94, 9.97], [9.81, 6.57, 9.61], [6.4, 3.12, 0.21], [4.64, 8.02, 0.04], [3.07, 4.31, 3.93], [7.81, 12.9, 12.11], [1.52, 3.63, 6.01], [10.34, 8.24, 2.61], [1.32, 7.2, 1.56]], "Si": [[5.16, 6.67, 6.82], [11.9, 2.13, 10.46], [9.0, 10.24, 7.15], [0.29, 11.27, 7.21], [8.08, 2.1, 4.37], [2.8, 0.17, 10.2], [4.98, 6.71, 3.41], [12.66, 7.55, 9.06], [4.21, 4.7, 0.03], [5.15, 0.48, 2.04], [8.55, 6.91, 4.77], [2.86, 6.48, 6.17], [10.74, 3.98, 7.23], [0.74, 3.89, 8.94], [0.15, 1.62, 8.61], [0.85, 10.19, 1.56], [9.57, 10.39, 12.22], [8.64, 6.5, 8.68], [10.27, 5.43, 4.08], [9.44, 2.73, 12.52], [8.92, 8.47, 3.0], [3.13, 9.96, 1.98], [0.93, 4.71, 11.13], [6.22, 3.52, 4.65], [5.75, 1.53, 10.76], [7.39, 1.09, 2.42], [2.92, 5.8, 3.95], [8.81, 10.73, 3.61], [4.12, 2.68, 11.94], [9.29, 7.84, 6.84], [6.49, 1.12, 7.44], [5.17, 5.31, 8.71], [6.44, 5.86, 5.01], [3.96, 3.56, 7.86], [10.19, 0.45, 7.22], [9.0, 9.72, 10.12], [0.99, 6.41, 2.78], [12.86, 9.15, 10.73], [4.94, 12.38, 10.49], [10.85, 6.52, 12.63], [5.71, 10.75, 11.99], [2.0, 4.52, 7.11], [5.63, 10.74, 6.56], [11.44, 4.15, 9.41], [11.81, 1.98, 6.73], [12.02, 5.95, 10.69], [7.71, 11.61, 12.87], [7.67, 11.26, 5.53], [3.7, 2.26, 9.7], [7.4, 2.25, 9.24], [3.17, 0.74, 5.89], [0.44, 2.66, 12.12], [4.93, 2.28, 6.19], [10.99, 11.2, 4.5], [11.62, 7.63, 6.93], [9.12, 0.62, 9.28], [12.08, 12.95, 3.39], [10.08, 3.12, 3.7], [0.89, 12.5, 9.09], [3.79, 11.91, 3.07], [11.17, 12.11, 12.18], [0.04, 11.46, 11.0], [3.68, 8.77, 9.06], [7.48, 8.03, 1.22], [8.61, 12.26, 1.86], [2.67, 5.98, 11.91], [10.96, 12.27, 1.45], [7.33, 8.21, 9.5], [7.33, 4.65, 9.36], [8.15, 11.54, 8.99], [11.01, 11.36, 6.82], [8.19, 0.47, 6.0], [3.78, 11.57, 5.38], [5.96, 12.1, 8.42], [7.66, 2.89, 0.95], [4.02, 6.75, 10.21], [5.65, 8.74, 7.81], [2.31, 1.23, 12.24], [4.1, 9.4, 13.0], [11.74, 5.59, 5.87], [12.03, 2.01, 4.4], [10.16, 0.91, 11.28]]}}, "density": {"method": "It's an input.", "g_per_cm3": 1.77}, "pressure": {"method": "The static pressure at that density, in r²SCAN+rVV10 by our DFT code.", "known_error": "It was within 1.5 GPa of VASP's in 19 films. It depends on the quench, and isn't a prediction of a deposited film's stress.", "gpa": 2.0}, "thermal_conductivity": {"method": "Calculated by the harmonic theory of Allen and Feldman, in r²SCAN+rVV10 without spin, by our plane-wave PAW DFT code. That relaxed the cell's atoms again at its volume, to 0.003 eV/Å, and found its force constants by perturbation theory, at 500 eV and the k-point (¼, ¼, ¼). They were interpolated to 4×4×4 wavevectors, with the long-ranged forces of the Born charges. A mode's diffusivity sums its couplings to the others by the heat flux, and we gave that sum's delta function a Gaussian's standard deviation of 1.1 meV, which is four spacings of the lower half of the modes. The modes have Bose–Einstein statistics, and the structure is frozen at every temperature. Anharmonicity, the long free paths of sound waves, any electrons' heat and a film's interfaces are left out.", "known_error": "It failed its check, and can read far too low. For 17 films of silicon nitride, silicon and carbon at room temperature, it gave a median 0.7 of the measured value, and 0.4 to 1.0 for eight in ten. It told them apart no better than one constant does. Hydrogenated silicon came out at a third of the measured value, and a bulk diamond-like carbon at under a tenth. Three carbon films read 0.8 to 1.5 at room temperature, and 0.4 to 0.9 at 100 K.", "at_300_k_w_per_m_k": 0.43, "along_x_y_and_z_at_300_k_w_per_m_k": [0.384, 0.501, 0.403], "by_temperature_w_per_m_k": {"100 K": 0.266, "150 K": 0.335, "200 K": 0.379, "250 K": 0.409, "300 K": 0.43, "400 K": 0.454, "500 K": 0.468, "600 K": 0.476}}, "dielectric_response": {"method": "Perturbation theory in r²SCAN+rVV10 by our DFT code, on a shifted 2×2×2 mesh, with the ions' part from the harmonic modes at Γ. One soft mode can dominate that part in a cell.", "known_error": "These weren't checked against measurements, and defect levels in a quenched cell's gap can inflate them. In 16 cells the electronic constant was a median 7% above that of a method in VASP, and the static one 11%.", "electronic_dielectric_constant": 7.19, "static_dielectric_constant": 8.26, "mean_born_charges_e": {"H": -0.52, "Si": 0.39}}, "run_times": ["r²SCAN+rVV10 relaxation, perturbation theory with a field and Allen–Feldman sums in our DFT code (144 atoms): 2,215 s on 16 vCPUs (AMD EPYC)."]}